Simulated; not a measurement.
{"formula": "AgCuMnF6", "space_group": "P4_2nm", "property": "band gap", "method": {"name": "HSE06, without phonons or spin–orbit coupling", "program": "dft", "known_error": "In our tests on 44 magnetic insulators of 3d metals, HSE06 missed the measured gap, mostly an edge of absorption, by 0.7 eV on average, and was usually too wide."}, "notes": ["The least direct gap is taken within one spin.", "HSE06's band edges were sought on its k-mesh, at points where the ground state's bands lie at or near their edges, and where its own levels pointed to a narrower gap. So a place that symmetry doesn't fix is usually taken from those bands, and is only rough.", "HSE06 can hold up moments and open a false gap in a compound that is really a metal, as many with one d electron or a mixed valence are.", "Coordinates of k are in the reciprocal axes of the conventional cell.", "The remaining notes are on the crystal's structure and ground state.", "r²SCAN+U can choose the wrong magnetic order, or give one to a crystal that really has none."], "caution": "The crystal's structure or ground state is in some doubt; see the notes after the results.", "structure": {"cell": {"a": 4.88, "c": 9.688}, "sites": [["Ag", "2a", 0, 0, 0], ["Cu", "2a", 0, 0, 0.3272], ["Mn", "2a", 0, 0, 0.6709], ["F", "4c", 0.179, 0.179, 0.5048], ["F", "4c", 0.2312, 0.2312, 0.1853], ["F", "4c", 0.2254, 0.2254, 0.8079]], "relaxed_in": "r²SCAN+U (U = 1.7 eV on Mn)", "starting_structure": "a calculated one from the Alexandria database"}, "values": {"gap_type": "indirect", "valence_top_at": "R", "least_direct_gap_eV": 1.49, "least_direct_gap_at": "near k = (0.25, 0.25, 0.5)", "sizes_of_the_largest_moments_within_atomic_spheres_μB": {"Mn": 3.34, "Cu": 0.83}}, "ground_state": {"method": "r²SCAN+U", "program": "dft", "energy_above_hull_meV_per_atom": 68, "band_gap_eV": 0.0, "magnetic_order": "ferrimagnetic", "kind_of_order_is_decided_in_this_method": false}, "notes_on_the_results": {"notes": ["Both edges belong to the majority spin.", "The structure was relaxed as a metal's, since r²SCAN+U leaves it no gap.", "The remaining notes are on the crystal's structure and ground state.", "The magnetic order is undecided, since the lowest states are too close to rank with confidence.", "The crystal comes out as a metal with its U, which suits insulators: a U favours moments, and an order of charges or orbitals that would open a gap can be missed."]}, "run_times": {"this_property": ["HSE06 single point with band energies, 2 runs (18 atoms, 64 k-points, spin-polarised): 1.7 min (bands at 6 k-points) and 2.0 min (bands at 1 k-point) on 16 vCPUs (Intel Xeon)."]}}